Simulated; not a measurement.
{"formula": "La3BO3N2", "space_group": "Pnma", "property": "point defect", "of": {"defect": "B vacancy"}, "method": {"name": "HSE06 supercell at one k-point, with the atoms held where r²SCAN left them after a search in PBEsol, and corrected for its size", "program": "VASP 6.6.1, with our DFT code for the band gap and the permittivities, and pydefect 0.10.1 for the correction"}, "notes": ["Charges from +3 to −3 were calculated, in a supercell of 108 atoms whose images lie 11.0 Å apart. There, at one mean-value k-point, away from Γ, VASP relaxed 41 defect structures with PBEsol, and then, with r²SCAN, the best at each charge that the defect held. A relaxation stops, often at its first step in the second functional, once it is predicted to gain under 4 meV more in the first or 8 meV in the second, and that gain is counted. One that runs out of steps may have up to 50 meV left. The size correction (after Kumagai and Oba) uses a static permittivity of 23 to 28 by axis.", "Only the nearest neighbours are listed, so longer bonds may be left out.", "The remaining notes are on the crystal's structure and ground state.", "The gap in r²SCAN is typically 20 to 30% too narrow, by our tests."], "caution": "Some of these results are doubtful; see the notes after them.", "structure": {"cell": {"a": 12.721, "b": 3.706, "c": 11.029}, "sites": [["La", "4c", 0.1146, 0.25, 0.1101], ["La", "4c", 0.1275, 0.25, 0.7253], ["La", "4c", 0.3844, 0.25, 0.9172], ["B", "4c", 0.2902, 0.25, 0.4181], ["O", "4c", 0.4032, 0.25, 0.4211], ["O", "4c", 0.4464, 0.25, 0.7102], ["O", "4c", 0.4668, 0.25, 0.1102], ["N", "4c", 0.2329, 0.25, 0.5319], ["N", "4c", 0.2384, 0.25, 0.3002]], "relaxed_in": "r²SCAN", "starting_structure": "a calculated one from the Materials Project"}, "values": {"host_band_gap_eV": 2.15, "stable_charges": null, "transition_levels": [{"charges": "+3/+2", "above_valence_band_eV": 0.88, "below_conduction_band_eV": 1.27}, {"charges": "+2/+1", "above_valence_band_eV": 1.26, "below_conduction_band_eV": 0.89}, {"charges": "+1/0", "above_valence_band_eV": 1.52, "below_conduction_band_eV": 0.63}, {"charges": "0/-3", "above_valence_band_eV": null, "below_conduction_band_eV": null}]}, "ground_state": {"method": "r²SCAN", "program": "our DFT code", "energy_above_hull_meV_per_atom": 7, "magnetic_order": "none"}, "notes_on_the_results": {"notes": ["VASP then ran HSE06 on seven of the defect's structures and on the perfect cell, with the atoms held. Those are the states that were stable in r²SCAN or might become so, and the hybrid hasn't tested any other charge. The valence-band top is the perfect cell's highest level, moved by r²SCAN's step from its k-point to the true top, and the gap of 2.1 eV is HSE06's by our DFT code.", "The study in r²SCAN has these doubts. The closed shell at a charge of −1 came out unstable beside a stable open one, from whose structure it wasn't started. So a lower form or spin of it may have been missed, and its energy and levels aren't settled. With the Fermi level at the valence-band top, N on B's site and a distant vacancy of N together cost 0.6 eV less, so there this vacancy may turn into such a pair. The hybrid ran only on its structures, so a level beside a charge of −1 isn't settled here either.", "As the Fermi level rises through the gap, the defect's charge seems to go from +3 to +2, then +1, then 0, then −3. (+3/+2) lies 0.88 eV above the valence-band top and 1.27 eV below the conduction-band bottom. (+2/+1) lies 1.26 eV above the valence-band top and 0.89 eV below the conduction-band bottom. (+1/0) lies 1.52 eV above the valence-band top and 0.63 eV below the conduction-band bottom. (0/−3) isn't settled, and came out 2.01 eV above the valence-band top and 0.14 eV below the conduction-band bottom. It takes more than one electron at once (negative U), and there the charge −1 lies 0.07 eV higher and −2 lies 0.25 eV higher.", "Counting from the valence-band top, the study from r²SCAN's energies, in the same gap, has (+3/+2) at 0.78 eV; (+2/+1) at 1.13 eV; (+1/0) at 1.49 eV; (0/−3) at 1.90 eV. Not all of that study's levels are settled.", "At a charge of −3, its nearest O (at first 1.44 Å away) moves about 0.45 Å outwards, and its 2 nearest N (at first 1.45 Å away) move about 0.3 Å outwards. At a charge of 0, with one unpaired electron and 75% of the atoms' spin on two N, one N atom nearby moves 1.7 Å, into the empty site, and then has 1 N at 1.29 Å. At a charge of +1, one N atom nearby moves 1.6 Å, into the empty site, and then has 1 N at 1.23 Å. At a charge of +2, with one unpaired electron and 76% of the atoms' spin on two N, one N atom nearby moves 1.4 Å, into the empty site, and then has 1 N at 1.31 Å and 1 O at 1.48 Å. At a charge of +3, one N atom nearby moves 1.4 Å, into the empty site, and then has 1 N at 1.24 Å and 1 O at 1.41 Å.", "At a charge of +3, HSE06 leaves a force of 0.8 eV/Å, net of any in the perfect cell, on an atom, so that state might gain up to some tenths of an eV by relaxing.", "At a charge of −1 or above, the vacancy's holes can bond the anions around it in many ways. So further starting structures brought those anions together, or moved one towards the empty site. The most promising new structures, if any, were also relaxed in r²SCAN, and count where it finds them clearly lower. A still lower one isn't ruled out. Much of the conduction-band bottom lies on La, whose 4f levels r²SCAN misplaces, so the defect's levels are less sure than usual. That near the conduction-band bottom, and at so high a charge, (0/−3) may not lie in the gap at all, given the error of the correction for the cell's size. Not every starting structure settled in the search for a distortion that traps an electron at a charge of +1, so a lower state at a charge of 0 may have been missed."], "on_the_method": {"known_error": "This sort of defect wasn't checked systematically, but donors' levels deeper than 0.1 eV were 0.3 eV from measured ones on average, and anion vacancies' 0.5 eV."}}, "run_times": {"this_property": ["Our DFT code, r²SCAN single point (36 atoms, 20 k-points): 28 s on 4 vCPUs (AMD EPYC).", "Our DFT code, HSE06 single point (36 atoms, 32 k-points): 4.6 min on 32 vCPUs (AMD EPYC).", "Our DFT code, r²SCAN single point with band energies (36 atoms, 48 k-points, bands at 4 k-points): 15 s on 16 vCPUs (AMD EPYC).", "Our DFT code, r²SCAN DFPT Γ-point phonons, permittivity and Born charges with their ground state (36 atoms, 60 k-points, further k-points of its own for the field's response): 5.7 min on 16 vCPUs (AMD EPYC).", "pydefect, finite-size charge corrections, 63 runs: 2 to 6 s each on 4 vCPUs, summing to 2.8 min.", "Its runs, timed or not, include those on the perfect crystal, and the semilocal search for the defect's structures."]}}